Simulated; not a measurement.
{"formula": "V3O3(PO4)", "space_group": "R3m", "property": "quasiparticle band gap", "method": {"name": "G₀W₀ from r²SCAN, without phonons or spin–orbit coupling, but for the values that name the coupling", "program": "VASP 6.6.1", "known_error": "In our tests on 16 magnetic insulators of 3d metals, G₀W₀ from r²SCAN missed the measured gap, mostly an optical one, by 0.35 eV on average and by 1.1 at worst, and was usually too narrow."}, "notes": ["The d orbitals of V are filled as in the ground state, but neither r²SCAN nor G₀W₀ has a U.", "The least direct gap is taken within one spin.", "VASP gives the quasiparticle levels, in the ground state's magnetic order, and our own scripts extrapolate them in k-points and basis and interpolate them between k-points.", "Coordinates of k are in the reciprocal axes of the conventional cell.", "The remaining notes are on the crystal's structure and ground state.", "r²SCAN+U can choose the wrong magnetic order, or give one to a crystal that really has none."], "structure": {"cell": {"a": 8.012, "c": 6.942}, "sites": [["V", "9b", 0.1278, 0.8722, 0], ["P", "3a", 0, 0, 0.5945], ["O", "3a", 0, 0, 0.8233], ["O", "9b", 0.2098, 0.7902, 0.7733], ["O", "9b", 0.2278, 0.7722, 0.2019]], "relaxed_in": "r²SCAN+U (U = 1 eV on V)", "starting_structure": "a calculated one from the Open Quantum Materials Database"}, "values": {"band_gap_eV": 1.63, "gap_type": "indirect", "valence_top_at": "zone-boundary point k = (0, 1, 0.5)", "conduction_bottom_at": "Γ", "least_direct_gap_eV": 1.7, "least_direct_gap_at": "Γ", "numerical_error_eV": 0.06, "band_gap_with_spin_orbit_eV": 1.6, "band_gap_in_r²SCAN_eV": 0.79, "distance_between_the_two_spins'_valence_tops_eV": 3.83, "distance_between_the_two_spins'_conduction_bottoms_eV": 0.99, "quasiparticle_weight_at_valence_top": 0.64, "quasiparticle_weight_at_conduction_bottom": 0.64}, "ground_state": {"method": "r²SCAN+U", "program": "our DFT code", "energy_above_hull_meV_per_atom": 20, "band_gap_eV": 1.32, "magnetic_order": "ferromagnetic"}, "notes_on_the_results": {"notes": ["Both edges belong to the majority spin.", "The valence top of the majority spin lies 3.83 eV above the other spin's, and the conduction bottom of the majority spin lies 0.99 eV below the other spin's. The two bottoms lie 1.29 eV apart in r²SCAN+U and 1.14 eV apart in r²SCAN.", "By their charge within the atoms' spheres, the states at the top are 76% V d and 12% O p, and those at the bottom 79% V d. Those at the other spin's bottom are 72% V d. In these runs r²SCAN's own gap is 0.79 eV. The electrons' permittivity ε∞, in the RPA on r²SCAN's orbitals, is 5.7 on the finest mesh, and 6.0 on the one before. The quasiparticles' weights Z are 0.64 at the top and 0.64 at the bottom.", "Convergence: meshes of 4 and 16 k-points, with the screening and the empty bands cut off at 100 eV, put the two edge states 1.71 eV apart. Extrapolating the mesh changes that by −0.01 eV, and extrapolating the basis by −0.07 eV. These steps are numerical, and only their sum is G₀W₀'s gap. The basis's effect was found on a coarse mesh, with cutoffs of up to 400 eV, and carried to these states by a fit on their orbitals. The gap's numerical error is about ±0.06 eV, mostly from the basis. The error of the conduction bottoms' distance is about ±0.07 eV.", "With spin–orbit coupling and the spins along c, the gap is 1.60 eV and the two spins' conduction bottoms lie 1.01 eV apart. The shifts are those of like states in self-consistent r²SCAN+U, at the edges' k-points and others near them in energy. That run has a U of 4 eV, starts from the collinear filling of the d orbitals, and tries no other."]}, "run_times": {"this_property": ["Our DFT code, r²SCAN+U single point with band energies (11 atoms, 432 k-points, bands at 2 k-points, spin-polarised): 34 s on 4 vCPUs (Intel Xeon)."]}}